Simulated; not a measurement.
{"formula": "ErPt2Si2", "space_group": "P4/nmm", "property": "vacancy", "of": {"defect": "Si vacancy", "site": ["Si", "2b", 0.75, 0.25, 0.5], "charge": 0}, "method": {"name": "r²SCAN supercell, relaxed in a fixed cell", "program": "our DFT code", "known_error": "In 25 pure metals the vacancy's energy was 0.3 eV from the measured one on average and up to 1.1 eV off; no alloy or metallic compound was checked, and of magnetic compounds only two oxides, whose O vacancies were 0.3 and 0.9 eV too high."}, "notes": ["It is in a supercell of 80 atoms that repeats every 11.7 Å.", "The 4f electrons of Er are held in the core, so their moments are left out, and their number can't change beside a vacancy.", "In the compound the chemical potential of Si is at most its element's, and wherever it is lower, the vacancy costs less by as much.", "An element's sites are numbered in the order in which the structure lists them.", "The values leave out spin–orbit coupling.", "The remaining notes are on the crystal's structure and ground state.", "Er is calculated as trivalent, with its 4f electrons held in the core, so their moment and levels are left out. Its PAW file is pslibrary's, regenerated with an added f projector that was set by agreement with VASP.", "The ground state's values with spin–orbit coupling are our DFT code's without it, plus the changes that VASP finds in r²SCAN, since our DFT code can't add it with our PAW files that hold 4f electrons in the core."], "values": {"formation_energy_with_its_atom_put_in_its_element_eV": 1.14, "the_same_with_no_atom_moved_eV": 1.32, "element_as": "Si (space group Fd-3m)", "change_of_net_moment_without_4f_moments_muB": 0.0}, "structure": {"origin_choice": 2, "cell": {"a": 4.136, "c": 9.886}, "sites": [["Er", "2c", 0.25, 0.25, 0.2516], ["Pt", "2a", 0.75, 0.25, 0], ["Pt", "2c", 0.25, 0.25, 0.6258], ["Si", "2b", 0.75, 0.25, 0.5], ["Si", "2c", 0.25, 0.25, 0.865]], "relaxed_in": "r²SCAN", "starting_structure": "a calculated one from the Materials Project"}, "ground_state": {"method": "r²SCAN", "program": "our DFT code", "energy_above_hull_meV_per_atom": 0, "magnetic_order_without_4f_moments": "none"}, "notes_on_the_results": {"notes": ["Of the sites that DFT relaxed, the cheapest is Si1.", "Relaxing moves the nearest atoms: 4 Pt by 0.09 Å inwards.", "A learned potential (PET-OMat) gave DFT its first guesses, and found no other low minimum by pushing the atoms around this vacancy. Also relaxed: Si2, 1.18 eV higher (its largest move is Pt's 0.13 Å). That comparison is only on the relaxation's coarser k-points."]}, "run_times": {"this_property": ["The learned potential PET-OMat, relaxations of a supercell with a vacancy (79 atoms, 2 defect positions): 43 s on 16 vCPUs (AMD EPYC).", "Our DFT code, r²SCAN relaxation in a fixed cell, 3 runs (16 k-points): from 38 s (79 atoms, 5 steps) to 58 s (79 atoms, 6 steps) on 16 vCPUs (AMD EPYC), summing to 2.3 min.", "Our DFT code, r²SCAN single point, 7 runs (79 atoms): from 15 s (16 k-points) to 2.3 min (5×5×5 k-mesh) on 16 vCPUs, summing to 6.6 min.", "Our DFT code, r²SCAN single point, 2 runs (10 atoms): 10 s (128 k-points) and 28 s (1,000 k-points) on 4 vCPUs (AMD EPYC).", "Together these used 2.6 vCPU-hours.", "Its runs, timed or not, include those on the perfect crystal, but not any shared ones behind its element's energy."]}}